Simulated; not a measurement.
{"formula": "AuO", "space_group": "C2/c", "property": "quasiparticle band gap", "method": {"name": "G₀W₀ from HSE06, without phonons or spin–orbit coupling", "program": "dft"}, "notes": ["Spin–orbit coupling on Au can narrow the gap by tenths of an eV or more where its p or d states form a band edge, above all a degenerate one.", "The DFT code gives the quasiparticle levels, and our own scripts extrapolate them in plane waves and k-points and interpolate them onto a denser mesh of k-points.", "Coordinates of k are in the reciprocal axes of the conventional cell."], "caution": "Some of these results are doubtful; see the notes after them.", "values": {"band_gap_eV": 0.35, "gap_type": "indirect", "valence_top_at": "near k = (1, 0.31, 0)", "conduction_bottom_at": "near k = (0.15, 0.07, −0.26)", "least_direct_gap_eV": 0.91, "least_direct_gap_at": "zone-boundary point k = (1, 0, 0)", "numerical_error_eV": 0.08, "quasiparticle_weight_at_valence_top": 0.74, "quasiparticle_weight_at_conduction_bottom": 0.74, "gap_between_the_same_states_in_HSE06_eV": 0.11, "gap_between_the_same_states_with_bare_exchange_eV": 4.7, "band_gap_with_spin_orbit_eV": null}, "structure": {"cell": {"a": 13.022, "b": 3.833, "c": 5.607, "beta": 113.69}, "sites": [["Au", "4a", 0, 0, 0], ["Au", "4c", 0.25, 0.25, 0], ["O", "8f", 0.1661, 0.0949, 0.627]], "relaxed_in": "r²SCAN", "starting_structure": "a calculated one from the Open Quantum Materials Database"}, "ground_state": {"method": "r²SCAN", "program": "dft", "energy_above_hull_meV_per_atom": 4, "band_gap_eV": 0.0, "band_gap_with_spin_orbit_eV": 0.0, "magnetic_order": "none"}, "notes_on_the_results": {"notes": ["On 100 k-points, with the screening and the empty bands cut off at 100 eV, G₀W₀'s gap is an unconverged 0.26 eV. Extrapolating the mesh, from 48 and 100 points, changes that by 0.00 eV. Extrapolating the basis, by runs with harder PAW files and cutoffs of up to 260 eV on a coarser mesh, and by a remainder that is fitted to higher cutoffs in small cells, changes it by +0.10 eV. An edge lies between the mesh's points, where the correction is interpolated. The numerical error is about ±0.08 eV, mostly from the basis.", "A gap as narrow as HSE06's screens too strongly, and one step of GW from it is unreliable.", "The gap with spin–orbit coupling isn't given. The coupling's effect is taken from r²SCAN's band edges, and without a hybrid the crystal has hardly any gap.", "The remaining notes are on the crystal's structure and ground state.", "The ground state's bands, in r²SCAN, touch or overlap only slightly, and that functional can close a real gap."], "on_the_method": {"known_error": "We have no test from so narrow a gap in HSE06, and in our tests on six crystals whose gaps in r²SCAN are too narrow to start from, G₀W₀ from HSE06 without spin–orbit coupling was 0.1 to 0.5 eV wider than the measured gap."}}, "run_times": {"this_property": ["G₀W₀@HSE06 quasiparticle energies with their ground state, 4 runs (8 atoms): from 20 s (6 k-points, 363 bands, 105 eV screening cutoff) to 39 s (6 k-points, 667 bands, 165 eV screening cutoff) on 16 vCPUs, summing to 2.1 min.", "G₀W₀@HSE06 quasiparticle energies with their ground state (8 atoms, 100 k-points, 341 bands, 100 eV screening cutoff): 29 s on 60 vCPUs (Intel Xeon).", "G₀W₀@HSE06 quasiparticle energies with their ground state (8 atoms, 6 k-points, 341 bands, 100 eV screening cutoff): 47 s on 4 vCPUs (Intel Xeon).", "r²SCAN single point with band energies (8 atoms, 360 k-points, bands at 44 k-points): 26 s on 4 vCPUs (Intel Xeon).", "Together these used 67 vCPU-minutes."]}}